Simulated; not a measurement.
{"formula": "TaV2Pt8", "space_group": "C2/m", "property": "magnetic ground state among collinear orders", "method": {"name": "r²SCAN", "program": "dft", "known_error": "On metals of V to Ni other than oxides and halides in our tests, it told rightly whether a magnet has a net moment or is an antiferromagnet in 82 of 96, made strong magnets' net moments 14% too large on average, and gave moments to 13 of 22 that have no magnetic order. Its competing phases and elements may have used any of our builds. Put on one zero, their energies agreed within 0.13 meV per atom in nine of ten, but about one magnetic run in fifty ended in another state."}, "notes": ["The moments are spins alone, and a site's is that within a sphere whose radius is about 0.4 of its atom's shortest bond.", "A label such as Pt2 counts that element's sites, in the structure's order.", "The values with spin–orbit coupling rest on a further run, with no atom moved and the spins started along c. All the others leave it out.", "Plain r²SCAN's moments in the antiferromagnetic metals that we tested were about right where the measured ones are large, but 1 to 2 μB too high where those are about 2 μB or less. Plain r²SCAN also gives moments, small or large, to many metals that have no magnetic order."], "caution": "Some of these results are doubtful; see the notes after them.", "values": {"magnetic_order": "antiferromagnetic", "kind_of_order_is_decided_in_this_method": true, "net_moment_μB_per_formula_unit": 0.0, "site_moments_μB": {"V": [1.2, -1.2], "Pt2": [0.04, -0.04]}, "with_spin_orbit": {"sizes_of_spin_moments_μB": {"V": 1.19}}, "without_it_on_the_same_k_points": {"sizes_of_spin_moments_μB": {"V": 1.22}}, "list_of_orders": [{"order": "the ground state's order (spins opposed in none of the V–V pairs at 2.92 Å, all at 4.73 Å and all at 5.97 Å)", "energy_meV_per_magnetic_atom": -5.9}, {"order": "spins opposed in none of the V–V pairs at 2.92 Å, all at 4.73 Å and none at 5.97 Å", "energy_meV_per_magnetic_atom": -4.6}, {"order": "spins opposed in none of the V–V pairs at 2.92 Å, none at 4.73 Å and all at 5.97 Å", "energy_meV_per_magnetic_atom": -2.8}, {"order": "parallel spins", "energy_meV_per_magnetic_atom": 0}, {"order": "spins opposed in all of the V–V pairs at 2.92 Å, all at 4.73 Å and all at 5.97 Å", "energy_meV_per_magnetic_atom": 21}]}, "structure": {"cell": {"a": 14.12, "b": 3.92, "c": 6.258, "beta": 106.8}, "sites": [["Ta", "2a", 0, 0, 0], ["V", "4i", 0.2796, 0, 0.3574], ["Pt", "4i", 0.1032, 0, 0.4517], ["Pt", "4i", 0.1822, 0, 0.9164], ["Pt", "4i", 0.3595, 0, 0.8088], ["Pt", "4i", 0.4552, 0, 0.2706]], "relaxed_in": "r²SCAN", "starting_structure": "a calculated one from the Alexandria database"}, "ground_state": {"method": "r²SCAN", "program": "dft", "energy_above_hull_meV_per_atom": 36}, "notes_on_the_results": {"notes": ["By their coarse meshes of k-points, the list's energies can be several meV off.", "Spins are parallel out to 3.92 Å, and opposed in all of the V–V pairs at 4.73 Å and in all at 5.96 Å.", "This is the lowest state found from 14 collinear starts. The list's distances and energies, per V, are from rougher runs with fewer k-points, on the structure relaxed from parallel spins. With the two compared states relaxed and with the full k-points, this state lies 6.5 meV per V below parallel spins. The list leaves out further states, from +3.9 up."]}}